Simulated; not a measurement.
{"formula": "Cs2KIrO6", "space_group": "Fm-3m", "property": "band gap", "method": {"name": "HSE06, without phonons or spin–orbit coupling, but for the values that name the coupling", "program": "dft", "known_error": "We have no test on such crystals, and in our tests on nine compounds of Pd, Pt or Ir without moments, none an oxide, fluoride or chloride, HSE06 missed the measured gap by 0.3 eV on average, either way."}, "notes": ["In our tests on eight semiconductors of Ru or Ir, HSE06's gaps were 0.3 eV wider than measured on average, and r²SCAN's were the nearer in six.", "The change that spin–orbit coupling makes to the gap is from HSE06 made self-consistent with it."], "caution": "The crystal's structure or ground state is in some doubt; see the notes after the results.", "structure": {"cell": {"a": 8.987}, "sites": [["Cs", "8c", 0.25, 0.25, 0.25], ["K", "4a", 0, 0, 0], ["Ir", "4b", 0.5, 0.5, 0.5], ["O", "24e", 0.2953, 0, 0]], "relaxed_in": "r²SCAN", "starting_structure": "a calculated one from the Alexandria database"}, "values": {"band_gap_eV": 1.54, "gap_type": "indirect, but nearly direct", "valence_top_at": "Γ", "conduction_bottom_at": "X", "least_direct_gap_eV": 1.56, "least_direct_gap_at": "X", "band_gap_with_spin_orbit_eV": 1.48, "least_direct_gap_with_spin_orbit_eV": 1.49}, "ground_state": {"method": "r²SCAN", "program": "dft", "energy_above_hull_meV_per_atom": 49, "band_gap_eV": 0.74, "band_gap_with_spin_orbit_eV": 0.68, "magnetic_order": "none"}, "notes_on_the_results": {"notes": ["The remaining notes are on the crystal's structure and ground state.", "Another structure of this formula, one from our own calculations in space group Cm, lies 35 meV per atom below the crystal."]}, "run_times": {"this_property": ["HSE06 single point with band energies, 2 runs (10 atoms): 4 s (3×3×3 k-mesh, bands at 1 k-point) and 11 s (5×5×5 k-mesh, bands at 3 k-points) on 16 vCPUs (AMD EPYC).", "HSE06+SOC single point with band energies (10 atoms, 3×3×3 k-mesh, bands at 1 k-point): 44 s on 16 vCPUs (Intel Xeon).", "Together these used 16 vCPU-minutes."]}}